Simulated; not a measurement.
{"material": "amorphous Si₆₄Al₃₆ oxide", "family": "silicate glasses and oxynitrides", "design": {"base": "Si", "second": "Al", "second_percent": 36, "third": null, "third_percent": 0, "fourth": null, "fourth_percent": 0, "nitrogen": 0}, "nominal_atomic_percent": {"Al": 12.77, "O": 64.54, "Si": 22.7}, "method": "One cell of this glass, which learned potentials quenched from the melt and DFT then relaxed. One cell's values scatter about the glass's. Springs kept the hot anions from pairing. So fast a quench leaves more disorder than a real glass has, and the composition may really crystallise or unmix. VASP then calculated the cells in r²SCAN+rVV10 at one k-point, without spin. A learned potential proposes how the ions follow a strain or a field, and directions in which it slides are pinned. That can leave one cell's modulus a fifth too high. The moduli are Voigt's averages, an upper bound. Neighbours are counted within 1.32 times the cation's usual distance to its three nearest anions, and their means are over the cations. The mean bond length averages each kind of bond's median. The formation energy is from the elements' crystals and molecules, with no correction. The electrons' responses are plain r²SCAN's. The spectrum is of independent electrons on a finer mesh, with the empty bands raised by HSE06's shift. Tauc's line is fitted where α is 30,000 to 200,000 per cm, and no gap is given where it ends well below the cells' lowest transitions. The index is at 633 nm, from ε∞ in a finite field, with that spectrum's dispersion.", "check_against_measurements": {"summary": "Against measurements on dense films and bulk glasses of oxides and oxynitrides, this method's mean error, and its root-mean-square error in a change, were: density 1% low and 5% (45 cases); Young's modulus 18% low and 21% (29 cases); index 1% high and 3% (34 cases); dielectric constant κ 3% low and 37% (76 cases); Tauc gap 13% low and 23% (31 cases, and 1 with no value). Over amorphous materials of all sorts, they were 1% high and 2% for 50 bond lengths, and 1% high and 13% for 53 coordination numbers. No formation energy or thermal conductivity was compared.", "properties": {"density": {"bar": "met", "least_change_taken_as_resolved": "12%"}, "Young's modulus": {"bar": "missed, with an error in a change of 21% (23% among films), against a bar of 11% and 64% for predicting no change", "least_change_taken_as_resolved": "26%"}, "refractive index": {"bar": "missed, with an error in a change of 4.1% among films, against a bar of 3.5% and 19% for predicting no change", "least_change_taken_as_resolved": "7%"}, "dielectric constant κ": {"bar": "missed, with an error in a change of 37% (45% among films), against a bar of 15% and 90% for predicting no change", "least_change_taken_as_resolved": "45%"}, "Tauc gap": {"bar": "missed, with an error in a change of 23%, against a bar of 9% and 39% for predicting no change", "least_change_taken_as_resolved": "26%"}, "mean bond length": {"bar": "missed, with an error in a change of 2.7% among films, against a bar of 2% and 22% for predicting no change", "least_change_taken_as_resolved": "4%"}, "mean coordination number": {"bar": "missed, with an error in a change of 13% (15% among films), against a bar of 10% and 69% for predicting no change", "least_change_taken_as_resolved": "17%"}}}, "atoms_in_the_cell": {"Al": 12, "O": 62, "Si": 22}, "density_g_per_cm3": 2.387, "youngs_modulus_gpa": 86.087, "mean_coordination": 4.118, "mean_bond_length_angstrom": 1.681, "formation_energy_ev_per_atom": -3.023, "static_dielectric_constant": 4.739, "refractive_index": 1.507, "tauc_gap_ev": 6.711, "bulk_modulus_gpa": 54.51, "shear_modulus_gpa": 34.802, "electronic_dielectric_constant": 2.245, "hse06_gap_between_levels_at_gamma_ev": 5.995, "failures": [], "structure_from_the_learned_potential": {"cubic_cell_side_angstrom": 11.069, "positions_angstrom": {"Al": [[4.631, 5.51, 8.037], [5.536, 9.89, 5.282], [3.817, 7.955, 3.885], [2.83, 7.88, 6.832], [0.296, 1.514, 8.965], [10.889, 10.534, 3.376], [8.244, 5.992, 7.159], [3.15, 10.217, 9.432], [5.435, 6.498, 5.596], [6.242, 3.868, 3.607], [3.185, 2.908, 8.061], [4.843, 3.146, 5.82]], "O": [[6.385, 8.519, 9.321], [8.826, 6.739, 3.459], [3.432, 8.265, 2.267], [0.326, 5.107, 8.572], [9.956, 7.976, 9.822], [1.588, 2.822, 8.939], [8.046, 8.65, 0.384], [4.446, 3.749, 4.11], [8.186, 4.057, 3.455], [6.484, 5.61, 4.284], [10.754, 1.407, 7.299], [4.014, 10.651, 4.843], [2.574, 9.189, 8.027], [6.193, 10.428, 0.112], [6.819, 1.052, 9.301], [0.057, 5.21, 5.876], [8.311, 0.881, 0.443], [1.415, 7.016, 7.177], [3.03, 5.018, 2.151], [9.863, 6.935, 7.442], [5.89, 9.602, 6.975], [10.22, 8.957, 3.194], [10.61, 1.576, 10.521], [10.277, 0.008, 4.955], [8.613, 5.278, 5.687], [10.556, 0.207, 1.818], [6.731, 11.045, 4.798], [3.319, 2.625, 6.416], [8.38, 1.373, 6.351], [4.342, 0.176, 8.815], [3.932, 6.249, 4.352], [5.264, 4.764, 6.537], [8.117, 6.21, 10.704], [1.492, 0.086, 8.952], [10.098, 7.133, 1.25], [1.575, 10.509, 3.622], [2.66, 8.567, 5.173], [5.798, 1.472, 6.881], [0.424, 6.744, 3.642], [4.273, 6.975, 7.051], [6.414, 2.639, 4.907], [1.753, 4.724, 10.857], [1.679, 10.776, 6.235], [9.633, 2.559, 1.881], [10.688, 4.443, 3.282], [1.962, 4.588, 4.428], [5.762, 5.792, 9.294], [5.972, 4.001, 1.959], [4.715, 2.694, 8.828], [6.906, 7.149, 6.908], [5.749, 1.83, 0.515], [8.107, 4.94, 8.468], [3.352, 6.674, 0.136], [10.966, 9.376, 7.762], [9.99, 2.488, 4.716], [5.373, 8.202, 4.712], [8.403, 9.033, 7.846], [5.476, 8.023, 0.661], [3.285, 9.285, 10.839], [4.262, 4.081, 0.056], [6.923, 3.88, 10.6], [3.018, 4.742, 8.47]], "Si": [[9.844, 1.262, 0.866], [2.464, 10.261, 4.893], [3.352, 4.868, 3.71], [9.071, 7.447, 0.045], [9.803, 8.414, 8.288], [6.833, 0.814, 10.922], [5.707, 3.451, 0.504], [1.277, 10.179, 7.644], [9.651, 3.224, 3.328], [3.154, 5.137, 0.557], [5.444, 1.293, 8.489], [3.851, 8.118, 0.727], [0.213, 6.023, 7.23], [6.94, 1.267, 5.691], [8.119, 5.547, 4.221], [6.816, 8.607, 7.767], [10.195, 7.438, 2.868], [1.603, 4.455, 9.294], [6.541, 8.891, 10.905], [0.517, 5.27, 4.316], [9.938, 1.272, 5.86], [7.203, 5.222, 9.762]]}}, "structure_relaxed_by_dft": {"cubic_cell_side_angstrom": 11.038, "positions_angstrom": {"Al": [[4.625, 5.505, 8.033], [5.539, 9.866, 5.253], [3.796, 7.923, 3.885], [2.828, 7.872, 6.819], [0.297, 1.524, 8.946], [10.872, 10.518, 3.367], [8.222, 5.963, 7.126], [3.124, 10.192, 9.413], [5.416, 6.481, 5.593], [6.22, 3.866, 3.592], [3.164, 2.917, 8.036], [4.848, 3.131, 5.826]], "O": [[6.35, 8.468, 9.296], [8.789, 6.742, 3.41], [3.407, 8.223, 2.269], [0.316, 5.122, 8.573], [9.963, 7.947, 9.785], [1.574, 2.828, 8.911], [8.035, 8.599, 0.373], [4.443, 3.735, 4.117], [8.141, 4.064, 3.426], [6.448, 5.612, 4.267], [10.736, 1.406, 7.283], [4.026, 10.647, 4.826], [2.557, 9.171, 8.011], [6.167, 10.376, 0.105], [6.797, 1.037, 9.259], [0.051, 5.151, 5.884], [8.279, 0.855, 0.434], [1.413, 6.998, 7.131], [3.036, 5.008, 2.159], [9.831, 6.92, 7.407], [5.889, 9.596, 6.947], [10.213, 8.94, 3.186], [10.565, 1.599, 10.488], [10.255, 0.008, 4.946], [8.599, 5.287, 5.641], [10.536, 0.232, 1.819], [6.734, 11.021, 4.761], [3.304, 2.631, 6.393], [8.356, 1.351, 6.368], [4.319, 0.163, 8.775], [3.892, 6.227, 4.382], [5.258, 4.755, 6.536], [8.141, 6.159, 10.664], [1.484, 0.099, 8.945], [10.115, 7.104, 1.24], [1.582, 10.517, 3.609], [2.658, 8.569, 5.165], [5.77, 1.485, 6.844], [0.42, 6.718, 3.665], [4.271, 6.969, 7.052], [6.421, 2.643, 4.888], [1.728, 4.692, 10.857], [1.704, 10.788, 6.225], [9.562, 2.564, 1.861], [10.646, 4.428, 3.271], [1.943, 4.534, 4.418], [5.773, 5.762, 9.277], [5.942, 3.988, 1.946], [4.693, 2.687, 8.8], [6.889, 7.125, 6.89], [5.714, 1.807, 0.502], [8.109, 4.893, 8.425], [3.333, 6.645, 0.119], [10.93, 9.373, 7.723], [9.914, 2.482, 4.702], [5.354, 8.177, 4.702], [8.376, 9.017, 7.844], [5.462, 7.971, 0.679], [3.274, 9.255, 10.814], [4.243, 4.059, 0.041], [6.922, 3.838, 10.57], [3.01, 4.747, 8.466]], "Si": [[9.801, 1.267, 0.86], [2.474, 10.266, 4.877], [3.337, 4.841, 3.72], [9.08, 7.409, 0.037], [9.783, 8.394, 8.255], [6.801, 0.793, 10.882], [5.686, 3.429, 0.493], [1.272, 10.177, 7.619], [9.594, 3.222, 3.309], [3.141, 5.112, 0.563], [5.418, 1.283, 8.454], [3.834, 8.081, 0.729], [0.211, 6.009, 7.211], [6.931, 1.269, 5.667], [8.083, 5.559, 4.183], [6.793, 8.583, 7.748], [10.184, 7.421, 2.857], [1.59, 4.455, 9.287], [6.523, 8.838, 10.881], [0.505, 5.234, 4.322], [9.907, 1.268, 5.852], [7.214, 5.178, 9.73]]}}, "run_times": ["melt and quench on the learned potential PET-MAD-S 1.6 (with VASP's single points, to correct its pressure), 4 runs (96 to 104 atoms): 6,552 to 7,646 s each on 4 vCPUs (AMD EPYC).", "r²SCAN+rVV10 relaxation in VASP, 6 runs (96 to 104 atoms): 175 to 389 s each on 16 vCPUs (AMD EPYC, Intel Xeon).", "r²SCAN response to a field in VASP, 4 runs (96 to 104 atoms): 804 to 1,397 s each on 16 vCPUs (AMD EPYC, Intel Xeon).", "r²SCAN response to a field in VASP (again, by damped steps, as the Born charges had missed their sum rule), 3 runs (96 to 104 atoms): 1,145 to 2,626 s each on 16 vCPUs (AMD EPYC).", "r²SCAN+rVV10 force constants in VASP, 4 runs (96 to 104 atoms): 423 to 732 s each on 16 vCPUs (AMD EPYC, Intel Xeon).", "r²SCAN+rVV10 elastic constants in VASP, 6 runs (96 to 104 atoms): 600 to 1,135 s each on 16 vCPUs (AMD EPYC, Intel Xeon).", "HSE06 levels in VASP, 4 runs (96 to 104 atoms): 95 to 136 s each on 16 vCPUs (AMD EPYC).", "r²SCAN optical spectrum in VASP, 4 runs (96 to 104 atoms): 308 to 836 s each on 16 vCPUs (AMD EPYC).", "melt and quench on the learned potential PET-MAD-S 1.6, 2 runs (99 atoms): 3,842 to 4,016 s each on 4 vCPUs (AMD EPYC, Intel Xeon)."]}